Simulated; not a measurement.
{"formula": "Y5RuAu4", "space_group": "P4/mmm", "property": "Bader charges", "method": {"name": "r²SCAN, with Bader's analysis of the density", "program": "our DFT code", "known_error": "In our tests on over 100 crystals, our DFT code's and VASP's mean charges of an element differed by 0.01 e in the median, and by about 0.3 e at most, in perchlorates, where our DFT code's match a calculation with all the electrons."}, "notes": ["Sites are numbered by element in the order of the structure's list, and are given only where an element's atoms differ by 0.05 e or more.", "A Bader charge is not an oxidation state: in a salt it's usually smaller, and in an alloy it also counts how the atoms share the space.", "Our own script averages the atoms' charges, and gives any maximum of the density on a bond between two like atoms of a non-metal or metalloid to those atoms.", "Electrons between the atoms, as in an electride, count as an atom's unless the density has a maximum there.", "The values leave out spin–orbit coupling."], "structure": {"cell": {"a": 3.523, "c": 17.98}, "sites": [["Y", "1a", 0, 0, 0], ["Y", "2g", 0, 0, 0.2041], ["Y", "2g", 0, 0, 0.4088], ["Ru", "1d", 0.5, 0.5, 0.5], ["Au", "2h", 0.5, 0.5, 0.1008], ["Au", "2h", 0.5, 0.5, 0.3055]], "relaxed_in": "r²SCAN", "starting_structure": "a calculated one from the Alexandria database"}, "values": {"mean_charges_e": {"Y": 1.69, "Ru": -1.75, "Au": -1.67}, "charges_of_unlike_sites_e": {"Y1": 1.73, "Y2": 1.73, "Y3": 1.62, "Au1": -1.72, "Au2": -1.62}, "mean_basin_volumes_Å3": {"Y": 15.3, "Ru": 27.3, "Au": 29.8}}, "ground_state": {"method": "r²SCAN", "program": "our DFT code", "energy_above_hull_meV_per_atom": 33, "magnetic_order": "none"}, "run_times": {"this_property": ["Our DFT code, r²SCAN single point with Bader charges (10 atoms, 392 k-points): 45 s on 4 vCPUs (Intel Xeon)."]}}